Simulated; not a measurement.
{"formula": "Hf2Ru3In", "space_group": "P4/mmm", "property": "electric field gradients and quadrupole couplings", "method": {"name": "r²SCAN", "program": "dft", "known_error": "In our tests on 74 crystals, 83 quadrupole couplings of various elements lay typically 10% from the measured ones, and within 25% four times in five, though small ones can be far off."}, "notes": ["The gradients are for atoms at rest. Vzz is the tensor's principal value of largest size. A coupling is the size of eQVzz/h, for the isotope's tabulated quadrupole moment Q (Stone, IAEA, INDC(NDS)-0833, 2021). A site's number counts its element's sites in the structure's order.", "Spin–orbit coupling is left out, which can move the gradients at and beside Hf and In. In our tests it moved some heavy elements' by next to nothing, and Bi's in Bi₂Se₃ by over half."], "caution": "Some of these results are doubtful; see the notes after them.", "values": {"sites": {"Hf": {"Vzz_1e21_V_per_m2": 3.5, "asymmetry": 0.0, "isotope": "177Hf", "quadrupole_coupling_size_MHz": 285, "highest_NQR_line_MHz": 61.2}, "Ru1": {"Vzz_1e21_V_per_m2": -0.24, "asymmetry": 0.0, "isotope": "101Ru", "quadrupole_coupling_size_MHz": 2.62, "highest_NQR_line_MHz": 0.786}, "Ru2": {"Vzz_1e21_V_per_m2": -3.41, "asymmetry": 0.0, "isotope": "101Ru", "quadrupole_coupling_size_MHz": 37.9, "highest_NQR_line_MHz": 11.4}, "In": {"Vzz_1e21_V_per_m2": -4.08, "asymmetry": 0.0, "Vzz_axis": "along c", "isotope": "115In", "quadrupole_coupling_size_MHz": 76.2, "highest_NQR_line_MHz": 12.7}}}, "structure": {"cell": {"a": 3.231, "c": 9.595}, "sites": [["Hf", "2g", 0, 0, 0.1701], ["Ru", "1c", 0.5, 0.5, 0], ["Ru", "2h", 0.5, 0.5, 0.329], ["In", "1b", 0, 0, 0.5]], "relaxed_in": "r²SCAN", "starting_structure": "a calculated one from the Alexandria database"}, "ground_state": {"method": "r²SCAN", "program": "dft", "energy_above_hull_meV_per_atom": 16, "magnetic_order": "none"}, "notes_on_the_results": {"notes": ["By Löwdin's projections, In's p orbital along the axis of Vzz holds 0.79 electrons, and the two across it 0.71 each on average. These counts move charge from anions to cations, so they compare only between sites with like neighbours, and to about 0.03 electron. In our tests an imbalance of under 0.2 electron followed the gradient poorly.", "At Hf, Ru1 and Ru2, a coarser mesh of k-points may change the gradient by up to a quarter, or by 0.04 × 10²¹ V/m² where it is small."]}, "run_times": {"this_property": ["r²SCAN single point with electric field gradients (6 atoms, 3,888 k-points): 16 s on 16 vCPUs (AMD EPYC).", "r²SCAN single point with electric field gradients (6 atoms, 1,960 k-points): 28 s on 4 vCPUs (AMD EPYC).", "r²SCAN single point (6 atoms, 864 k-points): 19 s on 4 vCPUs (AMD EPYC).", "Together these used 7.4 vCPU-minutes."]}}